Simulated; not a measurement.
{"formula": "Bi2Te2S", "space_group": "R3m", "property": "lattice thermal conductivity", "of": {"temperature_K": 600}, "method": {"name": "the phonons' Boltzmann equation with three-phonon, four-phonon and isotope scattering, and wave-like tunnelling between branches, on forces from r²SCAN+rVV10", "program": "The DFT code, phono3py 4.13 and FourPhonon 1.3, with our own scripts for the force constants", "known_error": "In our tests near 300 K, some in PBEsol, crystals that were too anharmonic for this method or had imaginary modes came out at 0.3 to 4 times the measured value."}, "notes": ["Te and S are ordered here on sites with like surroundings, over which a real sample may mix them at random. The conductivity is the ordered model's. Scattering by disorder is left out, so the disordered alloy's may be several times lower, above all where it mixes unlike masses.", "An element's sites are numbered in the order in which the structure lists them.", "Wavevectors q are in the reciprocal axes of the conventional cell.", "The vibrations are calculated without spin–orbit coupling, which can shift them with such heavy atoms.", "The remaining notes are on the crystal's structure and ground state.", "Without spin–orbit coupling, the gap in r²SCAN+rVV10 of a compound of Pb, Bi or Po can be far wider than the real one, as it is in PbTe and Bi₂Te₃.", "With spin–orbit coupling a gap in r²SCAN+rVV10 is usually too narrow, so it needn't be nearer the real one than the gap without."], "caution": "Some of these results are doubtful; see the notes after them.", "values": {"conductivity_W_per_m_K": null}, "structure": {"cell": {"a": 4.272, "c": 30.088}, "sites": [["Bi", "3a", 0, 0, 0], ["Bi", "3a", 0, 0, 0.1934], ["Te", "3a", 0, 0, 0.3917], ["Te", "3a", 0, 0, 0.5951], ["S", "3a", 0, 0, 0.8171]], "relaxed_in": "r²SCAN+rVV10", "starting_structure": "a calculated one from the Alexandria database"}, "ground_state": {"method": "r²SCAN+rVV10", "program": "dft", "energy_above_hull_meV_per_atom": 51, "magnetic_order": "none"}, "notes_on_the_results": {"notes": ["The conductivity isn't settled, since at 600 K the calculated widths of its phonons are on average 9.7% of their frequencies, and we trust this perturbation theory only up to 8%. The fitted force constants give no imaginary phonon.", "Much of the heat would pass by tunnelling between modes, which this method overestimates in a crystal of weakly bound layers, chains or molecules. The solution itself came to 0.67 W/(m K), as a mean over directions. That and the figures below may be far off, and count as no values. In our tests, crystals that were too anharmonic mostly came out at 0.4 to 0.9 times their measured conductivities, but CuI at 4 times. The force constants were fitted to the forces in 166 randomly displaced supercells, with Born charges found by perturbation theory with r²SCAN.", "By direction, the solution came to 0.84 W/(m K) in the plane of a and b, and 0.33 along c. The lowest isn't settled, since much of it is tunnelling between modes, which this method overestimates across weakly bound layers or chains.", "The heat capacity is 1.30 MJ/(m³ K). In displacements as large as classical thermal motion's, the cubic forces are 29% of the harmonic ones. The strongest bonds set that figure, which says little of a loosely held atom. Over all the modes, most of which carry little heat, the phonons' widths are on average 9.7% of their frequencies. Four-phonon collisions make 17% of the scattering of those that carry the heat.", "Half of the heat is carried by phonons below 25 cm⁻¹, and nine tenths below 74, in a spectrum that reaches 215. Half is carried by free paths of over 10 nm, in modes that hold 1.1% of the heat capacity. Half is carried by phonons that are faster than 1.3 km/s, and half by those that live longer than 6.7 ps. These medians follow whichever modes still carry the heat, so more scattering can raise them.", "By frequency, in steps of 20 cm⁻¹ from zero, the shares of the heat are 43, 29, 14, 5, 4 and 2%, with 3% above 120. By branch, counted from the lowest at each wavevector, the first 6 carry 25, 25, 29, 4, 5 and 3%, and the other 9 together 9%.", "These are the 8 modes with the largest shares of the heat on this mesh of 2,601 wavevectors, each with its number of equivalent wavevectors, its frequency, speed and lifetime, and their joint share: branch 3 at q = (1/17, 0, 0), ×6, 16 cm⁻¹, 3.0 km/s, 21 ps, 4.5%; branch 3 at q = (1/17, 0, 1/3), ×6, 17 cm⁻¹, 2.6 km/s, 27 ps, 3.6%; branch 3 at q = (0, 0, 1/3), ×2, 9 cm⁻¹, 2.3 km/s, 120 ps, 3.4%; branch 1 at q = (1/17, 0, 0), ×6, 8 cm⁻¹, 1.6 km/s, 53 ps, 3.1%; branch 2 at q = (0, 1/17, 1/3), ×6, 9 cm⁻¹, 1.4 km/s, 70 ps, 2.4%; branch 2 at q = (1/17, 0, 0), ×6, 9 cm⁻¹, 1.7 km/s, 32 ps, 2.3%; branch 1 at q = (0, 1/17, 1/3), ×6, 8 cm⁻¹, 1.2 km/s, 76 ps, 2.1%; branch 1 at q = (1/17, 0, 1/3), ×6, 10 cm⁻¹, 1.5 km/s, 33 ps, 1.5%. The modes nearest Γ also stand for the longer waves that the mesh misses, so their shares, and those of the lowest frequencies, depend on the mesh. The four-phonon rates are sampled at random, so the lifetime and share of a mode that is scattered mostly that way can be far off.", "It would be 18% higher without four-phonon scattering, the same with one isotope of each element, and 1% lower by relaxation times, which treat every collision as resisting the flow. Tunnelling between modes gives 24% of it, or 0.16 W/(m K), which is left out of the shares of the heat above. Our own correction for the longest sound waves, which phono3py's mesh samples poorly, gives 8% of the conductivity. In grains of 100 nm, whose walls scatter every phonon, it is 0.56 W/(m K), or 84% as much. Of the heat in those grains, tunnelling aside, half is carried below 30 cm⁻¹ and nine tenths below 84, and the lowest three branches carry 74%. Tunnelling isn't calculated again for the mean values without four-phonon scattering, with one isotope of each element and in grains, but is held at 0.16 W/(m K).", "By the fitted force constants, the lowest optical mode at Γ is 40 cm⁻¹, moving the atoms mostly perpendicular to c, with 83% of its kinetic energy on Bi (53% on Bi2 and 30% on Bi1) and 15% on Te (15% on Te1); and the lowest mode of the waves that double the cell, at q = (0, 0, 3/2), is 16 cm⁻¹, moving the atoms mostly perpendicular to c, with 69% of its kinetic energy on Bi (36% on Bi1 and 33% on Bi2) and 28% on Te (15% on Te1 and 13% on Te2). Under 40 cm⁻¹ the fit can be off by tens of cm⁻¹, and can hide a weak instability.", "At 600 K its phonons are strongly damped. Heat then also shifts their frequencies, which is left out, and can change the value by a third or more.", "A separate calculation of its harmonic spectrum, by frozen waves, found no imaginary mode at its own wavevectors.", "The remaining notes are on the crystal's structure and ground state.", "The crystal lies 51 meV per atom above another structure of this formula, a measured one (COD 9012420) in space group R-3m."]}, "run_times": {"this_property": ["Drawing of randomly displaced supercells: 1 s on 4 vCPUs (Intel Xeon).", "r²SCAN+rVV10 single point, 94 runs: from 9 s (30 atoms, 2×2×2 k-mesh) to 17 s (25 atoms, 12 k-points) on 16 vCPUs, summing to 18 min.", "r²SCAN+rVV10 single point, 76 runs: from 15 s (20 atoms, 2×2×2 k-mesh) to 33 s (25 atoms, 8 k-points) on 4 vCPUs (AMD EPYC), summing to 31 min.", "r²SCAN DFPT permittivity and Born charges with their ground state (5 atoms, 169 k-points, 800-point k-mesh for the density and further k-points of its own for the field's response): 82 s on 16 vCPUs (AMD EPYC).", "phono3py and FourPhonon, phonon Boltzmann transport with three-phonon scattering and randomly sampled four-phonon processes, after a fit of force constants to given forces (5 atoms, 2,601 three-phonon q-points): 3.3 min on 16 vCPUs (Intel Xeon).", "Together these used 8.2 vCPU-hours."]}}